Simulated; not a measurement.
{"formula": "CsRbAuI", "space_group": "R3m", "property": "spin–orbit splittings at the band edges", "method": {"name": "r²SCAN with spin–orbit coupling", "program": "dft", "known_error": "In our tests on 11 semiconductors with no atom heavier than tellurium, r²SCAN's split-off energies were typically 5% under the measured ones (in Carrier and Wei, arXiv:cond-mat/0403409), while its gaps are usually too narrow, and its spin splittings have had only one test against measurement (Sakano et al., arXiv:1205.3005)."}, "notes": ["The bands, and so the gap, were made self-consistent with spin–orbit coupling, with no atom moved.", "Coordinates of k are in the reciprocal axes of the conventional cell.", "The remaining notes are on the crystal's structure and ground state.", "In our tests on compounds of Rh, Ir, Pd, Pt or Au with oxygen or a halogen, the gap in r²SCAN+rVV10 was typically 30 to 50% narrower than HSE06's, which may itself be too wide."], "values": {"r²SCAN_gap_without_the_coupling_eV": 3.3, "r²SCAN_gap_with_the_coupling_eV": 3.25, "valence_top_at": "near k = (0.33, 0.33, 0)", "conduction_bottom_at": "zone-boundary point k = (0, 0, 1.5)", "valence_spin_splitting_meV": 44, "conduction_spin_splitting_meV": 0, "conduction_spin_splitting_coefficient_α_eV_Å": "under 0.05"}, "structure": {"cell": {"a": 4.957, "c": 26.65}, "sites": [["Cs", "3a", 0, 0, 0], ["Rb", "3a", 0, 0, 0.1582], ["Au", "3a", 0, 0, 0.749], ["I", "3a", 0, 0, 0.5741]], "relaxed_in": "r²SCAN+rVV10", "starting_structure": "a calculated one from the Alexandria database"}, "ground_state": {"method": "r²SCAN+rVV10", "program": "dft", "energy_above_hull_meV_per_atom": 98, "magnetic_order": "none"}, "notes_on_the_results": {"notes": ["Without the coupling, neither edge is a threefold level that lies clear of the other bands, so no split-off energy is given.", "Spins at the valence edge: the band's two branches lie 44 meV apart, with their spins along [0 0 1]. The edge is a valley away from the k-points at which time reversal makes them meet, so it has no linear coefficient. Of such points the band comes nearest to the edge at the zone-boundary point k = (0.5, 0, 0.5), 24 meV lower, near which its branches part by 2αk, with α of 0.12 eV Å roughly along [2 1 0] and next to nothing across it.", "Spins at the conduction edge: the band's two branches lie within 1 meV of each other. Near the zone-boundary point k = (0, 0, 1.5) they have no splitting that is linear in k, or one with a coefficient under 0.05 eV Å. The fit gives about 0.044, which is too small to be resolved here."]}, "run_times": {"this_property": ["r²SCAN single point, 2 runs (4 atoms): 7 s (50 k-points) and 11 s (242 k-points) on 4 vCPUs (Intel Xeon).", "r²SCAN single point with band energies, 2 runs (4 atoms, 50 k-points): 9 s (bands at 31 k-points) and 13 s (bands at 57 k-points) on 4 vCPUs (Intel Xeon).", "r²SCAN+SOC single point with band energies (4 atoms, 50 k-points, with a search for the band edges over many further k-points): 8 s on 16 vCPUs (AMD EPYC).", "Together these used 4.8 vCPU-minutes."]}}